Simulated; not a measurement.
{"formula": "ZrS2", "space_group": "P-3m1", "property": "relaxed structure and ground state", "method": {"name": "rVV10", "program": "VASP 6.6.1", "in_general": "The crystal is relaxed with density functional theory in VASP, a plane-wave PAW code, using rVV10, a nonlocal van der Waals functional, with spin. DFT starts from a learned potential's guess (PET-MAD or PET-OMat) where that lies near the starting structure, and from the starting structure too where the guess goes far. A few collinear magnetic orders are tried wherever a moment survives, and the relaxation keeps the starting symmetry unless such an order lowers it. All this is at 0 K, for perfectly ordered crystals, without zero-point energy, spin–orbit coupling or a Hubbard U. VASP gives the energies, forces and stresses, and our own optimiser moves the atoms and the cell, with the stress corrected for the finite cutoff."}, "values": {"volume_Å3_per_atom": 23.07, "density_g_per_cm3": 3.73, "formation_energy_eV_per_atom": -1.609, "band_gap_eV": 0.81, "least_direct_gap_eV": 1.41, "magnetic_order": "none"}, "structure": {"cell": {"a": 3.705, "c": 5.823}, "sites": [["Zr", "1a", 0, 0, 0], ["S", "2d", "1/3", "2/3", 0.2507]], "relaxed_in": "rVV10", "starting_structure": "a calculated one from the Materials Project", "before_relaxation": {"space_group": "P-3m1", "cell": {"a": 3.691, "c": 6.041}, "sites": [["Zr", "1a", 0, 0, 0], ["S", "2d", "1/3", "2/3", 0.2379]]}}, "notes_on_the_results": {"notes": ["Relaxed ZrS₂: space group P-3m1, 3 atoms in the primitive cell, 23.07 Å³ per atom, 3.73 g/cm³", "Neighbours: Zr has 6 S at 2.59 Å [ZrS₆ octahedron]. S has 3 Zr at 2.59 Å. The shortest Zr–Zr distance is 3.70 Å.", "The strongest bonds, judged by their lengths, form layers, and the shortest contact between those is S–S at 3.61 Å.", "Formation energy: −1.609 eV per atom, from hcp Zr (space group P6_3/mmc) and orthorhombic S₈ (space group Fddd).", "Magnetism: no moments survive from a start with parallel spins.", "Band gap (rVV10): 0.81 eV, indirect, from Γ to L. The least direct gap is 1.41 eV, at Γ."]}, "run_times": {"this_calculation": ["VASP, rVV10 single point, 2 runs (3 atoms): 18 s (75 k-points, spin-polarised, light settings) and 26 s (384 k-points) on 16 vCPUs (AMD EPYC).", "The learned potential PET-OMat, finite-difference Hessian to precondition DFT's relaxation, 3 runs (3 atoms): 8 to 9 s each on 4 vCPUs (AMD EPYC), summing to 25 s.", "VASP, rVV10 relaxation, 3 runs (3 atoms): from 49 s (75 k-points, 5 steps) to 66 s (320 k-points, 3 steps) on 16 vCPUs, summing to 2.9 min.", "VASP, rVV10 single point with band energies (3 atoms, 320 k-points, bands at 280 k-points): 60 s on 16 vCPUs (AMD EPYC).", "Together these used 75 vCPU-minutes."]}}